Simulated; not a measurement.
{"formula": "Ag2AlBS4", "space_group": "I-4", "property": "point defect", "of": {"defect": "F on S's site"}, "method": {"name": "r²SCAN supercell at one k-point, searched from several starting structures in PBEsol, corrected for its size, and set against HSE06's band edges", "program": "VASP 6.6.1, with our DFT code for the band edges and the permittivity, and pydefect 0.10.1 for the correction"}, "notes": ["Charges from +1 to −3 were calculated, in a supercell of 48 atoms whose images lie 10.0 Å apart. There, at one mean-value k-point, away from Γ, VASP relaxed 20 defect structures with PBEsol, and then, with r²SCAN, the best at each charge that the defect held. A relaxation stops, often at its first step in the second functional, once it is predicted to gain under 4 meV more in the first or 8 meV in the second, and that gain is counted. One that runs out of steps may have up to 50 meV left. The size correction (after Kumagai and Oba) uses a static permittivity of 8.0 to 8.7 by axis.", "F₂ is taken as no richer than at 1000 K and 1 bar, and all else is at 0 K.", "The remaining notes are on the crystal's structure and ground state.", "r²SCAN puts Cu's and Ag's filled d levels too high, so such a compound's gap is typically 0.6 to 1.1 eV too narrow, and can close."], "caution": "Some of these results are doubtful; see the notes after them.", "structure": {"cell": {"a": 5.59, "c": 9.546}, "sites": [["Ag", "2a", 0, 0, 0], ["Ag", "2c", 0, 0.5, 0.25], ["Al", "2b", 0, 0, 0.5], ["B", "2d", 0, 0.5, 0.75], ["S", "8g", 0.1821, 0.2784, 0.6353]], "relaxed_in": "r²SCAN", "starting_structure": "a calculated one from the Alexandria database"}, "values": {"host_band_gap_eV": 3.23, "stable_charges": null, "transition_levels": [{"charges": "+1/0", "above_valence_band_eV": null, "below_conduction_band_eV": null}, {"charges": "0/-1", "above_valence_band_eV": null, "below_conduction_band_eV": null}, {"charges": "-1/-3", "above_valence_band_eV": 3.15, "below_conduction_band_eV": 0.07}], "formation_energy_with_fermi_level_at_valence_band_top_eV": {"+1": 0.17, "0": null, "-1": 4.59, "-2": 7.78, "-3": 10.9}, "formation_energy_with_fermi_level_in_mid_gap_eV": null, "growth_for_these_energies": {"favours_the_defect": "most", "chemical_potentials_from_elements_at_0_K_eV": {"F": -4.26, "S": -0.47}, "in_equilibrium_with": ["the phases into which the crystal would decompose, in its place", "elemental Ag", "solid AgAlS₂ from the Materials Project", "solid AgBS₂ (structure by analogy)", "solid AlF₃ from the Materials Project", "solid B₂S₃ from our own calculations"]}, "unpaired_electrons": {"+1": 0, "0": 1, "-1": 0, "-3": 0}}, "ground_state": {"method": "r²SCAN", "program": "our DFT code", "energy_above_hull_meV_per_atom": 28, "magnetic_order": "none"}, "notes_on_the_results": {"notes": ["Aligned by the mean electrostatic potential, HSE06's valence-band top lies 0.53 eV below r²SCAN's, and its conduction-band bottom 0.16 eV above r²SCAN's, whose gap is 2.54 eV with the supercell's settings. Unless it is said below, a deep level stays put while those edges move, so its depth changes by that edge's shift.", "The charges' crossing (+1/−1) lies 2.21 eV above the valence-band top. The level (−1/−3) takes more than one electron at once, but there the charge −2 lies 0.03 eV higher, so near that a negative U isn't shown.", "At a charge of +1, it has 1 Al at 1.69 Å, where S had 1 B at 1.94 Å, 1 Al at 2.26 Å and 2 Ag at 2.52 to 2.60 Å (of which 2 Ag are now 2.92 Å away and 1 B is now 3.04 Å away), and lies 0.7 Å off the site. At a charge of −1, it has 1 B at 1.39 Å and 2 Ag at 2.56 to 2.73 Å, where S had 1 B at 1.94 Å, 1 Al at 2.26 Å and 2 Ag at 2.52 to 2.60 Å (of which 1 Al is now 2.82 Å away), and lies 0.9 Å off the site, and 2 Ag atoms have moved 0.7 to 0.9 Å towards the defect's site. At a charge of −3, it has 1 Al at 1.70 Å, where S had 1 B at 1.94 Å, 1 Al at 2.26 Å and 2 Ag at 2.52 to 2.60 Å (of which 2 Ag are now 2.83 to 3.53 Å away and 1 B is now 3.31 Å away), and lies 1.2 Å off the site, and one Al atom has moved 1.3 Å off its site. At a charge of 0 the defect has the localised electron. 27% of its orbital is on one Ag, with 23% on one B and 12% on one S nearby. The Ag's 4 bonds to S, of 2.48 to 2.59 Å, lengthen by between 0.11 and 0.31 Å. The Ag moves 0.30 Å relative to those neighbours. Of the atoms that hold it, one Ag and one B close from 3.17 to 2.31 Å.", "These energies put the crystal 28 meV per atom above its competing phases of other formulas, which is within the functional's error, so it is taken as level with them, which narrows the chemical potentials' range or fixes them.", "The following capture's numbers are only for information, and aren't settled, since the energy of one of its two charges isn't. At a charge of 0 the defect can capture a hole from the valence-band top, which frees 2.00 eV. The atoms then move, by 9.9 amu^½ Å in mass-weighted distance, and give 0.91 eV to phonons, so the emission peaks at 1.09 eV. Of that relaxation, 0.11 eV is the correction for the cell's size, mostly for the ions' polarisation beyond it. The motion and its forces are only those within the cell. By the forces that set off that motion, the phonons' mean energy is 33 meV, and so the Huang–Rhys factor is 27. That makes the band 0.41 eV wide at half its height in the cold, and 0.54 eV at 300 K. The two states' parabolas cross 0.32 eV up, which is the classical barrier to capture without light. Any error in HSE06's gap passes into these energies.", "At a charge of −3 at least one starting structure didn't settle, or rearranged the whole cell, and is left out. That near the conduction-band bottom, and at so high a charge, (−1/−3) may not lie in the gap at all, given the error of the correction for the cell's size.", "At a charge of 0 the electron is loosely trapped. In our tests such ones came out up to 1.1 eV deeper than in HSE06, so that charge's energy and levels aren't settled. That charge may be the lowest in mid-gap, so the energy there isn't settled.", "These numbers aren't settled, and are only for information. The charges that came out stable are +1, 0, −1 and −3. With the Fermi level at the valence-band top, the formation energy came out at 2.17 eV at a charge of 0. A localised carrier's energy is from an orbital of the distorted cell without it, and moves with its band edge from r²SCAN to HSE06. Counted from the valence-band top, the runs put the level (+1/0) at 2.00 eV and the level (0/−1) at 2.42 eV. In mid-gap the formation energy came out at 1.78 eV.", "The size correction reaches 2.1 eV, so the energy at a charge of −3 is less sure. The level (−1/−3) lies inside r²SCAN's own conduction band, and would leave the gap if it moved with that edge to HSE06's. Only the nearest neighbours are listed, so longer bonds may be left out. HSE06 often makes so wide a gap too narrow, by a few tenths of an eV or, in the widest, by over 2 eV, so levels may lie further from one edge or both than is given, and one just inside the true gap may be missed. The edges' error also passes into the formation energies of charged states, and of those with a shallow or localised carrier."], "on_the_method": {"known_error": "Twenty donors' levels were 0.15 eV from measured ones on average, but the seven deeper than 0.1 eV were 0.4 off and the worst 1.4; formation energies were 0.5 eV off for Schottky and Frenkel pairs, nearly all in halides, and a like calculation of neutral oxygen vacancies was 0.8 eV off."}}, "run_times": {"this_property": ["Our DFT code, r²SCAN single point (8 atoms, 4×4×4 k-mesh): 12 s on 4 vCPUs (AMD EPYC 7R43).", "Our DFT code, HSE06 single point with band energies (8 atoms, 4×4×4 k-mesh, bands at 1 k-point): 19 s on 16 vCPUs (Intel Xeon).", "Our DFT code, r²SCAN single point with band energies (8 atoms, 128 k-points, bands at 4 k-points): 8 s on 4 vCPUs (Intel Xeon Platinum 8488C).", "Our DFT code, r²SCAN DFPT Γ-point phonons, permittivity and Born charges with their ground state (8 atoms, 5×5×5 k-mesh, further k-points of its own for the field's response): 19 s on 16 vCPUs (AMD EPYC).", "pydefect, finite-size charge corrections, 26 runs: 1 to 3 s each on 4 vCPUs, summing to 61 s.", "Its runs, timed or not, include those on the perfect crystal, and any on an element, but not those behind its hull of competing phases."]}}